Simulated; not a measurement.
{"formula": "K3NpV2Se6", "space_group": "C2/m", "property": "electric field gradients and quadrupole couplings", "method": {"name": "r²SCAN+rVV10", "program": "dft", "known_error": "In our tests on 74 crystals, none a known magnet or with a U, 83 quadrupole couplings lay typically 10% from the measured ones, but small ones can be far off, and in four salts with nearly degenerate d orbitals Fe's Mössbauer splittings were mostly 1.6 to 3 times too large."}, "notes": ["The gradients are for atoms at rest. Vzz is the tensor's principal value of largest size. A coupling is the size of eQVzz/h, for the isotope's tabulated quadrupole moment Q (Stone, IAEA, INDC(NDS)-0833, 2021). A site's number counts its element's sites in the structure's order.", "Spin–orbit coupling is left out, which can move the gradients at and beside Np. In our tests it moved some heavy elements' by next to nothing, and Bi's in Bi₂Se₃ by over half.", "The gradients are those of the magnetic state, whose order, uneven filling of the orbitals or slight distortion can give a site a gradient or an asymmetry that the structure's symmetry forbids. Where it makes a site's atoms differ, the largest is given. An NQR line leaves out the hyperfine field of that order, which would split it.", "The remaining notes are on the crystal's structure and ground state.", "A partly filled 5f shell has several states in r²SCAN, and a calculation can end in one that is up to 0.1 eV per atom above the lowest, with another gap and another ranking of the magnetic orders.", "The ground state's moments on neptunium are the spins alone, without the orbital moments that spin–orbit coupling brings. The real moments on neptunium, and their order, may be quite different, or they may vanish.", "Without a U, r²SCAN+rVV10 can turn an insulating sulfide or selenide with moments into a metal, as r²SCAN did GaV₄S₈ in our tests, though most such metals had no gap in HSE06 either.", "r²SCAN+rVV10 can give a metal moments that are too large, or that the real one lacks, and can choose the wrong order."], "caution": "The crystal's structure or ground state is in some doubt; see the notes after the results.", "structure": {"cell": {"a": 6.863, "b": 11.888, "c": 7.827, "beta": 107.09}, "sites": [["K", "2a", 0, 0, 0], ["K", "4g", 0, 0.3378, 0], ["Np", "2d", 0, 0.5, 0.5], ["V", "4h", 0, 0.1671, 0.5], ["Se", "4i", 0.2108, 0, 0.6924], ["Se", "8j", 0.2416, 0.3234, 0.6943]], "relaxed_in": "r²SCAN+rVV10", "starting_structure": "a calculated one from the Alexandria database"}, "values": {"sites": {"K1": {"Vzz_1e21_V_per_m2": -2.36, "asymmetry": 0.0, "isotope": "39K", "quadrupole_coupling_size_MHz": 3.43, "highest_NQR_line_MHz": 1.72}, "K2": {"Vzz_1e21_V_per_m2": -2.22, "asymmetry": 0.09, "isotope": "39K", "quadrupole_coupling_size_MHz": 3.23, "highest_NQR_line_MHz": 1.62}, "Np": {"Vzz_1e21_V_per_m2": null}, "V": {"Vzz_1e21_V_per_m2": 2.37, "asymmetry": 0.16, "Vzz_axis": "at 58° to its shortest bond (to Se)", "isotope": "51V", "quadrupole_coupling_size_MHz": 2.98, "highest_NQR_line_MHz": 0.636}, "Se1": {"Vzz_1e21_V_per_m2": -5.58, "asymmetry": 0.31}, "Se2": {"Vzz_1e21_V_per_m2": -5.68, "asymmetry": 0.27}}}, "ground_state": {"method": "r²SCAN+rVV10", "program": "dft", "energy_above_hull_meV_per_atom": 6, "magnetic_order": "ferromagnetic", "kind_of_order_is_decided_in_this_method": false}, "notes_on_the_results": {"notes": ["In 10²¹ V/m², Vzz comes out as +13.7 (asymmetry 0.07) at Np. That isn't given as a value, since the f shell may be partly filled, and this calculation can't be relied on for which of its orbitals are filled.", "By Löwdin's projections, V's d orbitals hold 3.65 electrons, and dxy + dx²−y² − (dxz + dyz)/2 − dz² is +0.17, with z along the axis of Vzz. These counts move charge from anions to cations, so they compare only between sites with like neighbours, and to about 0.03 electron. A positive imbalance makes Vzz more positive, but uneven p orbitals, which aren't counted, often outweigh it.", "At K1, K2, Se1 and Se2, a coarser mesh of k-points may change the gradient by up to a quarter, or by 0.04 × 10²¹ V/m² where it is small.", "The remaining notes are on the crystal's structure and ground state.", "The magnetic order is undecided, since the lowest states are too close to rank with confidence.", "The ground state's Fermi level lies about 0.1 eV below a gap of about 0.7 eV, with 1 hole between them for every 12 atoms. r²SCAN puts the filled 5f levels of neptunium too high and the empty ones too low, which can close a gap, and then makes its magnetic order unreliable."]}, "run_times": {"this_property": ["r²SCAN+rVV10 single point with electric field gradients, 2 runs (12 atoms, spin-polarised): 1.8 min (294 k-points) and 4.3 min (640 k-points) on 16 vCPUs (Intel Xeon).", "r²SCAN+rVV10 single point (12 atoms, 294 k-points, spin-polarised): 51 s on 16 vCPUs (AMD EPYC).", "Together these used 1.8 vCPU-hours."]}}